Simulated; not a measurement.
{"formula": "CaHPO4·2H2O", "space_group": "Cc", "property": "orbital make-up of the electronic states", "method": {"name": "r²SCAN+rVV10, with Löwdin's projections of the states", "program": "our DFT code", "known_error": "In our tests on 61 crystals, our DFT code and VASP agreed within 0.05 eV on a centre and 1 point on a share nine times in ten, but another choice of orbitals often changes a share by 10 to 60% of itself, and typically moves a centre by 0.1 eV, or by 0.3 for an early metal's d and 0.7 for a metal's p."}, "notes": ["Our DFT code projects the states on free atoms' orbitals, made orthogonal by Löwdin's method, and our own script averages over energy, so counts and shares are approximate.", "A shell's centre is the mean energy of the middle 80% of its filled states, over all its element's atoms, and its marks are the means around their 10% and 90% points. Its count includes its share of the bonds, so a formally empty shell has one too.", "What a shell has below the lowest energy that is counted, as in the 2s bands of N, O and F, is left out, so its count can be short.", "Energies are from the valence-band top, and states are counted down to −12 eV. A shell may have gaps between its marks, so its centre is a mean and needn't be a level. Weight in a distant band can pull a mark far out, and the centre too.", "The shares of the highest filled and the lowest empty state are means over any states that are degenerate with them. Those within 0.3 eV can differ, since a flatter band nearby can outweigh that state.", "The empty d shell of Ca is projected on for the shares, and not for the counts.", "The d shell of Ca is wide enough to take in part of the neighbours' states, so its weight in the filled states can be too high.", "The remaining notes are on the crystal's structure and ground state.", "The gap in r²SCAN+rVV10 is typically 20 to 30% too narrow, by our tests."], "caution": "Some of these results are doubtful; see the notes after them.", "values": {"filled_shells": {"H 1s": {"electrons_per_atom": 0.4, "centre_eV": -6.51, "lower_mark_eV": -7.9, "upper_mark_eV": -3.7}, "P 3p": {"electrons_per_atom": 1.1, "centre_eV": -4.67, "lower_mark_eV": -7.4, "upper_mark_eV": -2.4}, "O 2p": {"electrons_per_atom": 5.1, "centre_eV": -2.74, "lower_mark_eV": -6.7, "upper_mark_eV": -0.5}}, "shares_within_0.3_eV_of_the_valence_band_top_percent": {"O 2p": 97, "Ca 3d": 1, "the rest": 1}, "shares_within_0.3_eV_of_the_conduction_band_bottom_percent": {"H 1s": 28, "O 2p": 3, "Ca 3d": 1, "the rest": 68}, "shares_of_the_highest_filled_state_percent": {"O 2p": 98, "Ca 3d": 1, "the rest": 1}, "shares_of_the_lowest_empty_state_percent": {"H 1s": 27, "O 2p": 2, "Ca 3d": 1, "the rest": 71}}, "structure": {"cell": {"a": 6.279, "b": 15.057, "c": 5.773, "beta": 119.43}, "sites": [["Ca", "4a", 0, 0.171, 0], ["H", "4a", 0.0973, 0.4341, 0.0972], ["H", "4a", 0.2435, 0.0867, 0.5341], ["H", "4a", 0.2494, 0.0079, 0.3588], ["H", "4a", 0.2663, 0.4874, 0.753], ["H", "4a", 0.2919, 0.3296, 0.8895], ["P", "4a", 0.4823, 0.1771, 0.9857], ["O", "4a", 0.0731, 0.2822, 0.3099], ["O", "4a", 0.2199, 0.3683, 0.7276], ["O", "4a", 0.2475, 0.0732, 0.3688], ["O", "4a", 0.2622, 0.4482, 0.2377], ["O", "4a", 0.2879, 0.1059, 0.8517], ["O", "4a", 0.387, 0.2472, 0.1061]], "relaxed_in": "r²SCAN+rVV10", "starting_structure": "a measured one, of the deuterated compound, from the Crystallography Open Database"}, "ground_state": {"method": "r²SCAN+rVV10", "program": "our DFT code", "energy_above_hull_meV_per_atom": 0, "magnetic_order": "none"}, "notes_on_the_results": {"notes": ["The rest of the states lies in shells that aren't named, such as most elements' outer s, or in no orbital, as between the atoms. At the conduction-band bottom it is so large that the named shells are a poor description. Most metals' empty p shells aren't projected on, so their neighbours' counts and shares take in part of that weight."]}, "run_times": {"this_property": ["Our DFT code, r²SCAN+rVV10 single point with density of states, 2 runs (26 atoms, 5×5×5 k-mesh, 12×12×12 k-mesh for the density of states): 82 to 97 s each on 16 vCPUs (AMD EPYC).", "Of these, the runs added for the analysis of the shells (methods run: r²SCAN+rVV10) used 22 vCPU-minutes.", "Of these, the runs added for the analysis of the band edges (methods run: r²SCAN+rVV10) used 26 vCPU-minutes.", "A calculation may also rest on runs that weren't added for it."]}}